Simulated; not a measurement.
{"formula": "BaUZrO6", "space_group": "P-31c", "property": "refractive index and optical absorption", "method": {"name": "r²SCAN by independent particles, moved to HSE06's gap, without excitons, local fields, phonons or spin–orbit coupling", "program": "dft", "known_error": "In our tests on 54 crystals with direct gaps over 1.2 eV, it missed the refractive index measured below the gap by 3% on average, while Abbe numbers were about a quarter too high, and absorption near the edge was often only half the measured."}, "notes": ["With an empty 5f shell, the real absorption can begin far under HSE06's gap. UO₃'s begins about 1 eV under it (Wei et al., Chem. Sci. 16, 6744, 2025), and uranyl salts absorb from 2.5 eV (Skrodzki et al., Sci. Rep. 8, 11629, 2018), though our HSE06 gives UO₂F₂ a gap of 5.0 eV. If p, d or f levels of uranium form a band edge, spin–orbit coupling mixes them, which can brighten a weak or forbidden transition, though not one that parity forbids. r²SCAN misplaces the f levels of uranium, so the transitions from or to them are unreliable.", "The onsets share the error of HSE06's gap. In our three tests on gaps that end in an empty f level, HSE06 without spin–orbit coupling lay 0 to 1.1 eV above the measured optical gap.", "The remaining notes are on the crystal's structure and ground state.", "Where empty 5f levels set the gap, that in r²SCAN can be far narrower than a hybrid functional's, and we haven't tested it against measurement.", "With spin–orbit coupling a gap in r²SCAN is usually too narrow, so it needn't be nearer the real one than the gap without."], "caution": "Some of these results are doubtful; see the notes after them.", "structure": {"cell": {"a": 5.7, "c": 11.068}, "sites": [["Ba", "2b", 0, 0, 0], ["U", "2c", "1/3", "2/3", 0.25], ["Zr", "2d", "2/3", "1/3", 0.25], ["O", "12i", 0.0027, 0.3832, 0.15]], "relaxed_in": "r²SCAN", "starting_structure": "a calculated one from the Alexandria database"}, "values": {"refractive_index_at_long_wavelengths": 1.93, "electronic_permittivity": 3.72, "refractive_index_at_589_nm": 1.97, "refractive_index_at_589_nm_by_polarisation": {"across c": 2.02, "along c": 1.86}, "birefringence_at_long_wavelengths": 0.144, "birefringence_at_589_nm": 0.159, "abbe_number": 30, "onset_of_direct_absorption_at_1_per_μm_eV": 4.28, "onset_above_band_gap_eV": 0.18, "onset_of_direct_absorption_at_10_per_μm_eV": 4.92, "direct_absorption_at_589_nm_per_μm": 0, "efficiency_of_an_ideal_solar_cell_0.5_μm_thick_by_direct_absorption_percent": 0.0}, "ground_state": {"method": "r²SCAN", "program": "dft", "energy_above_hull_meV_per_atom": 74, "magnetic_order": "none"}, "notes_on_the_results": {"notes": ["Every transition is moved up by 1.58 eV, which makes the least direct gap 4.13 eV, as in HSE06. The band gap in HSE06 is 4.10 eV, and without phonons nothing is absorbed between the two.", "The transition across r²SCAN's least direct gap, at Γ, is forbidden or nearly so: its Kane energy 2|p|²/m is under 0.01 eV. No transition at that point up to 3.0 eV higher has a mean Kane energy of 1 eV.", "The polarisations' onsets lie close together: their spread, from where one reaches 1 per μm to where all do, is 0.02 eV.", "Up to 11 eV, the mean ε₂, smoothed by 0.1 eV, has 5 peaks, of which the lowest in energy and the most prominent are 2.7 at 5.4 eV, 3.1 at 5.9 eV, 5.0 at 8.0 eV and 5.1 at 9.3 eV.", "Spin–orbit coupling, which is left out, narrows the least direct gap by 0.35 eV, and may move the onsets by as much."]}, "run_times": {"this_property": ["HSE06 single point with band energies (18 atoms, 32 k-points, bands at 1 k-point): 50 s on 16 vCPUs (Intel Xeon).", "r²SCAN single point with independent-particle optics (18 atoms, 75 k-points, 179 bands, k·p interpolation between the k-points): 2.0 min on 4 vCPUs (Intel Xeon).", "r²SCAN single point with independent-particle optics (18 atoms, 75 k-points, 1 k-point for the optics, 75 empty bands): 33 s on 4 vCPUs (Intel Xeon).", "Together these used 24 vCPU-minutes."]}}